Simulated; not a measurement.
{"formula": "AcPuO5", "space_group": "Immm", "property": "altermagnetism and spin splitting", "method": {"name": "r²SCAN+U (U = 1 eV on Pu)", "program": "dft", "known_error": "Its classing of a given order agreed with a second analysis for all 137 antiferromagnets in our tests, so it is as sure as the calculated order and structure."}, "notes": ["The values leave out spin–orbit coupling.", "The remaining notes are on the crystal's structure and ground state.", "The moments on plutonium are the spins alone, without the orbital moment, which opposes the spin and is usually as large or larger. The real moments on plutonium, and their order, may be quite different, or they may vanish.", "With spin–orbit coupling a gap in r²SCAN+U is usually too narrow, so it needn't be nearer the real one than the gap without.", "r²SCAN+U can choose the wrong magnetic order, or give one to a crystal that really has none."], "caution": "The crystal's structure or ground state is in some doubt; see the notes after the results.", "values": {"is_altermagnet": false, "largest_spin_moment_within_a_sphere_μB": 1.12}, "structure": {"cell": {"a": 4.235, "b": 6.769, "c": 8.72}, "sites": [["Ac", "2a", 0, 0, 0], ["Pu", "2c", 0.5, 0.5, 0], ["O", "2d", 0.5, 0, 0.5], ["O", "4h", 0, 0.2957, 0.5], ["O", "4i", 0, 0, 0.2862]], "relaxed_in": "r²SCAN+U (U = 1 eV on Pu)", "starting_structure": "a guess, made by putting other elements into another crystal's structure, and relaxing or resizing it with learned potentials"}, "ground_state": {"method": "r²SCAN+U", "program": "dft", "energy_above_hull_meV_per_atom": 92, "magnetic_order": "antiferromagnetic"}, "notes_on_the_results": {"notes": ["In the calculated order, spins are opposed in all of the Pu–Pu pairs at 4.23 Å and in half at 5.91 Å. The real crystal's pattern can be another.", "It isn't an altermagnet, since a translation takes one spin's atoms to the other's, which makes the two spins' bands the same at every k-point. None of the orders that were searched is one.", "The remaining notes are on the crystal's structure and ground state.", "Learned potentials relaxed some other structures of this formula and put them higher, and DFT didn't calculate them, so one may still be lower."]}}